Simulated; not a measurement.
{"formula": "Bi25FeO39", "space_group": "R3", "property": "band gap", "method": {"name": "HSE06, without phonons or spin–orbit coupling, but for the values that name the coupling", "program": "dft", "known_error": "In our tests on 44 magnetic insulators of 3d metals, HSE06 missed the measured gap, mostly an edge of absorption, by 0.7 eV on average, and was usually too wide."}, "notes": ["Whether the gap is direct is left open, since the calculated cell is nearly 2 copies of a smaller one, whose bands it folds together.", "Excitations within a partly filled d shell can absorb light far below this gap.", "That is with the moments along c, and is only an estimate, since a magnet's band edges may be other states in the two methods.", "The remaining notes are on the crystal's structure and ground state.", "r²SCAN+U can choose the wrong magnetic order, or give one to a crystal that really has none."], "caution": "The crystal's structure or ground state is in some doubt; see the notes after the results.", "values": {"band_gap_eV": 3.32, "gap_type": null, "least_direct_gap_eV": null, "band_gap_with_spin_orbit_eV": 3.07, "sizes_of_the_largest_moments_within_atomic_spheres_μB": {"Fe": 3.8, "O": 0.17}}, "structure": {"cell": {"a": 14.561, "c": 17.54}, "sites": [["Bi", "3a", 0, 0, 0], ["Bi", "9b", 0.0084, 0.8551, 0.1896], ["Bi", "9b", 0.0155, 0.8599, 0.6834], ["Bi", "9b", 0.038, 0.7694, 0.4642], ["Bi", "9b", 0.0394, 0.768, 0.9648], ["Bi", "9b", 0.1174, 0.3996, 0.7286], ["Bi", "9b", 0.1194, 0.3915, 0.2329], ["Bi", "9b", 0.1655, 0.4795, 0.5186], ["Bi", "9b", 0.1743, 0.0192, 0.3621], ["Fe", "3a", 0, 0, 0.5227], ["O", "3a", 0, 0, 0.215], ["O", "3a", 0, 0, 0.4151], ["O", "3a", 0, 0, 0.7155], ["O", "9b", 0.007, 0.3867, 0.1555], ["O", "9b", 0.0384, 0.6926, 0.7293], ["O", "9b", 0.0409, 0.6936, 0.2299], ["O", "9b", 0.0482, 0.2172, 0.7246], ["O", "9b", 0.0494, 0.3319, 0.9863], ["O", "9b", 0.0491, 0.2131, 0.2226], ["O", "9b", 0.0657, 0.1417, 0.06], ["O", "9b", 0.0576, 0.1389, 0.5645], ["O", "9b", 0.174, 0.7078, 0.9776], ["O", "9b", 0.1744, 0.7141, 0.4743], ["O", "9b", 0.2049, 0.4099, 0.1251], ["O", "9b", 0.2095, 0.7895, 0.6258]], "relaxed_in": "r²SCAN+U (U = 2.5 eV on Fe)", "starting_structure": "a calculated one from the Materials Project"}, "ground_state": {"method": "r²SCAN+U", "program": "dft", "energy_above_hull_meV_per_atom": 7, "band_gap_eV": 2.69, "band_gap_with_spin_orbit_eV": 2.44, "magnetic_order": "ferromagnetic", "kind_of_order_is_decided_in_this_method": false}, "notes_on_the_results": {"notes": ["The gap with spin–orbit coupling is HSE06's, less the 0.25 eV that the coupling takes from the gap in r²SCAN+U on this structure.", "The remaining notes are on the crystal's structure and ground state.", "The magnetic order is undecided, since the lowest states are too close to rank with confidence. The spins lie 10.2 Å or more apart and hardly couple, so they would be paramagnetic at all but the lowest temperatures.", "The ground state's band edges weren't searched for again with spin–orbit coupling, so its gap with that may be too wide."]}, "run_times": {"this_property": ["HSE06 single point with band energies (65 atoms, 4 k-points, bands at 1 k-point, spin-polarised): 67 s on 32 vCPUs (AMD EPYC)."]}}